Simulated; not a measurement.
{"formula": "SrCa5Ga6", "space_group": "Cmmm", "property": "orbital make-up of the electronic states", "method": {"name": "r²SCAN, with Löwdin's projections of the states", "program": "our DFT code", "known_error": "In our tests on 61 crystals, our DFT code and VASP agreed within 0.05 eV on a centre and 1 point on a share nine times in ten, but another choice of orbitals often changes a share by 10 to 60% of itself, and typically moves a centre by 0.1 eV, or by 0.3 for an early metal's d and 0.7 for a metal's p."}, "notes": ["Our DFT code projects the states on free atoms' orbitals, made orthogonal by Löwdin's method, and our own script averages over energy, so counts and shares are approximate.", "A shell's centre is the mean energy of the middle 80% of its filled states, over all its element's atoms, and its marks are the means around their 10% and 90% points. Its count includes its share of the bonds, so a formally empty shell has one too.", "Energies are from the Fermi level, and states are counted down to −17 eV. A shell may have gaps between its marks, so its centre is a mean and needn't be a level. Weight in a distant band can pull a mark far out, and the centre too.", "Densities of states are of both spins, and are converged to about 5%, except beside narrow peaks and in dips. Those at the Fermi level are averaged over about 0.1 eV, so beside a steep edge they take in its tail.", "The rest of the states lies in shells that aren't named, such as most elements' outer s, or in no orbital, as between the atoms. Most metals' empty p shells aren't projected on, so their neighbours' counts and shares take in part of that weight.", "The empty d shells of Sr and Ca are projected on for the shares, and not for the counts.", "The d shells of Sr and Ca are wide enough to take in part of the neighbours' states, so their weight at the Fermi level can be too high."], "values": {"filled_shells": {"Ga 4s": {"electrons_per_atom": 1.6, "centre_eV": -5.83, "lower_mark_eV": -7.1, "upper_mark_eV": -3.2}, "Ga 4p": {"electrons_per_atom": 2.7, "centre_eV": -1.42, "lower_mark_eV": -4.0, "upper_mark_eV": -0.4}}, "states_at_the_fermi_level_per_eV_per_atom": 0.42, "mean_states_per_eV_per_atom_in_ranges_from_the_fermi_level": {"−1.5 to 0 eV": 0.63, "−0.3 to 0 eV": 0.43, "0 to 0.3 eV": 0.42, "0 to 1.5 eV": 0.45}, "shares_at_the_fermi_level_percent": {"Ga 4p": 56, "Ca 3d": 28, "Sr 4d": 7, "Ga 4s": 5, "the rest": 4}, "states_at_the_fermi_level_per_eV_per_atom_of_its_element": {"Sr 4d": 0.35, "Ca 3d": 0.28, "Ga 4s": 0.045, "Ga 4p": 0.46}}, "structure": {"cell": {"a": 5.241, "b": 15.748, "c": 7.296}, "sites": [["Sr", "2a", 0, 0, 0], ["Ca", "2d", 0, 0, 0.5], ["Ca", "4i", 0, 0.3323, 0], ["Ca", "4j", 0, 0.3351, 0.5], ["Ga", "4l", 0, 0.5, 0.2696], ["Ga", "8n", 0, 0.1704, 0.2646]], "relaxed_in": "r²SCAN", "starting_structure": "a calculated one from the Alexandria database"}, "ground_state": {"method": "r²SCAN", "program": "our DFT code", "energy_above_hull_meV_per_atom": 72, "magnetic_order": "none"}, "notes_on_the_results": {"notes": ["Within 1.5 eV of the Fermi level the density of states, per eV and atom and averaged over about 0.1 eV, is highest (1.01) at −1.45 eV. It stays above half of that from −1.78 to −0.73 eV, which reaches beyond those 1.5 eV. Within 1.5 eV of the Fermi level it is lowest (0.40) at −0.05 eV."]}, "run_times": {"this_property": ["Our DFT code, r²SCAN single point with density of states, 2 runs (12 atoms, 245 k-points, 1,521-point k-mesh for the density of states): 44 to 52 s each on 16 vCPUs (AMD EPYC).", "Of these, the runs added for the analysis of the shells (methods run: r²SCAN) used 12 vCPU-minutes.", "Of these, the runs added for the analysis of the Fermi level (methods run: r²SCAN) used 14 vCPU-minutes.", "A calculation may also rest on runs that weren't added for it."]}}